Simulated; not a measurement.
{"formula": "Y2Co3Si5", "space_group": "C2/c", "property": "magnetic ground state among collinear orders", "method": {"name": "r²SCAN", "program": "dft", "known_error": "On metals of V to Ni other than oxides and halides in our tests, it told rightly whether a magnet has a net moment or is an antiferromagnet in 82 of 96, made strong magnets' net moments 14% too large on average, and gave moments to 13 of 22 that have no magnetic order. Its competing phases and elements may have used one too. Put on one zero, their energies agreed within 0.13 meV per atom in nine of ten, but about one magnetic run in fifty ended in another state."}, "notes": ["The moments are spins alone, and a site's is that within a sphere whose radius is about 0.4 of its atom's shortest bond.", "A label such as Co1 counts that element's sites, in the structure's order.", "r²SCAN can give a metal moments that are too large, or that the real one lacks, and can choose the wrong order."], "caution": "Some of these results are doubtful; see the notes after them.", "structure": {"cell": {"a": 10.7, "b": 11.362, "c": 5.488, "beta": 118.67}, "sites": [["Y", "8f", 0.2344, 0.135, 0.2364], ["Co", "4e", 0, 0.5045, 0.25], ["Co", "8f", 0.0996, 0.1374, 0.6273], ["Si", "4e", 0, 0.0118, 0.25], ["Si", "4e", 0, 0.2676, 0.25], ["Si", "4e", 0, 0.7163, 0.25], ["Si", "8f", 0.1608, 0.4001, 0.1632]], "relaxed_in": "r²SCAN", "starting_structure": "a calculated one from the Materials Project"}, "values": {"magnetic_order": "antiferromagnetic", "kind_of_order_is_decided_in_this_method": false, "net_moment_μB_per_formula_unit": 0.0, "site_moments_μB": {"Co1": [0.64, -0.64], "Co2": [0.11, -0.11]}, "list_of_orders": [{"order": "the ground state's order (spins opposed in none of the Co1–Co1 pairs at 2.75 Å and all at 7.30 Å)", "energy_meV_per_magnetic_atom": -2.3}, {"order": "parallel spins", "energy_meV_per_magnetic_atom": 0}, {"order": "spins opposed in none of the Co1–Co1 pairs at 2.75 Å and half at 7.30 Å", "energy_meV_per_magnetic_atom": 2.3}, {"order": "spins opposed in half of the Co1–Co1 pairs at 2.75 Å and none at 7.30 Å (0.5 μB on Co)", "energy_meV_per_magnetic_atom": 40}]}, "ground_state": {"method": "r²SCAN", "program": "dft", "energy_above_hull_meV_per_atom": 0}, "notes_on_the_results": {"notes": ["By their coarse meshes of k-points, the list's energies can be several meV off.", "The magnetic order is undecided, since the lowest states are too close to rank with confidence. One of them has a net moment of 0.7 μB per formula unit, and the values are for another. Spins are parallel out to 5.49 Å, and opposed in all of the Co1–Co1 pairs at 7.29 Å and in all at 7.45 Å. The spins form alternating (010) layers, 5.7 Å apart.", "This is the lowest state found from ten collinear starts. The list's distances and energies, per magnetic atom, are from rougher runs with fewer k-points, on the structure relaxed from parallel spins. With the two compared states relaxed and with the full k-points, this state lies 3.8 meV per magnetic atom below parallel spins. The list leaves out further states, from +45 up. The atoms that count as magnetic here are 1/3 of the Co."]}}